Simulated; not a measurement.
{"series": "Responses to fields and strains: Al0.67Sc0.33N with n Gd on cation sites, in a cell of 48 formula units, stress-free", "what_changes": "the number n", "about": "These values are gathered from the members' own records, and the series may have further members that aren't given here. A pair of members is compared in the methods that have both. The methods disagree on it if two put it in opposite orders, each by more than any stated margin, and it's otherwise too close to tell if one is within that margin. Signs are counted likewise. A percentage is null where the mean size is within the margin. Agreement between methods doesn't show that they're right.", "quantities": [{"quantity": "the wurtzite phase's static permittivity along c", "methods_and_checks": ["DFT, for one domain at 0 K, from structures that the learned potential PET-MAD proposed. Each functional has its own relaxations. Against measurements, the static permittivity of stress-free cells in r²SCAN+rVV10 had errors of −35 to +15% (9 values) in AlN and its alloys."], "members": [{"member": "n = 0 (Al32Sc16N48)", "r²SCAN+rVV10": 12.93, "r²SCAN": 12.89, "PBEsol": 13.91, "LDA": 13.76, "HSE06": 12.78}, {"member": "n = 1 (Al31Sc16GdN48)", "r²SCAN+rVV10": 13.14, "r²SCAN": 13.11, "PBEsol": 14.15, "LDA": 13.99, "HSE06": 12.96}, {"member": "n = 2 (Al30Sc16Gd2N48)", "r²SCAN+rVV10": 13.61, "r²SCAN": 13.58, "PBEsol": 14.68, "LDA": 14.52, "HSE06": 13.45}, {"member": "n = 4 (Al28Sc16Gd4N48)", "r²SCAN+rVV10": 13.92, "r²SCAN": 13.93, "PBEsol": 14.98, "LDA": 14.77, "HSE06": 13.73}, {"member": "n = 6 (Al26Sc16Gd6N48)", "r²SCAN+rVV10": 14.91, "r²SCAN": 14.9, "PBEsol": 16.03, "LDA": 15.82, "HSE06": 14.69}, {"member": "n = 8 (Al24Sc16Gd8N48)", "r²SCAN+rVV10": 15.4, "r²SCAN": 15.41, "PBEsol": 16.59, "LDA": 16.41, "HSE06": 15.2}], "agreement": {"margin": 0.05, "all methods": {"on_each_member's_sign": {"agree": 6, "disagree": 0}, "on_each_pair's_order": {"agree": 15, "disagree": 0}}, "r²SCAN against r²SCAN+rVV10": {"on_each_member's_sign": {"agree": 6, "disagree": 0}, "on_each_pair's_order": {"agree": 15, "disagree": 0}, "mean_difference": -0.015, "mean_absolute_difference_as_percent_of_the_mean_size": 0.2, "mean_absolute_difference_in_changes_between_members_as_percent_of_their_mean_size": 2.2}, "PBEsol against r²SCAN+rVV10": {"on_each_member's_sign": {"agree": 6, "disagree": 0}, "on_each_pair's_order": {"agree": 15, "disagree": 0}, "mean_difference": 1.07, "mean_absolute_difference_as_percent_of_the_mean_size": 7.7, "mean_absolute_difference_in_changes_between_members_as_percent_of_their_mean_size": 7.7}, "LDA against r²SCAN+rVV10": {"on_each_member's_sign": {"agree": 6, "disagree": 0}, "on_each_pair's_order": {"agree": 15, "disagree": 0}, "mean_difference": 0.893, "mean_absolute_difference_as_percent_of_the_mean_size": 6.4, "mean_absolute_difference_in_changes_between_members_as_percent_of_their_mean_size": 6.3}, "HSE06 against r²SCAN+rVV10": {"on_each_member's_sign": {"agree": 6, "disagree": 0}, "on_each_pair's_order": {"agree": 15, "disagree": 0}, "mean_difference": -0.183, "mean_absolute_difference_as_percent_of_the_mean_size": 1.3, "mean_absolute_difference_in_changes_between_members_as_percent_of_their_mean_size": 2.7}}}, {"quantity": "the wurtzite phase's e33, in C/m²", "methods_and_checks": ["DFT, for one domain at 0 K, from structures that the learned potential PET-MAD proposed. Each functional has its own relaxations. Against measurements, the constants e of stress-free cells in r²SCAN+rVV10 had errors of −13 to +24% (14 values) in AlN and its alloys."], "members": [{"member": "n = 0 (Al32Sc16N48)", "r²SCAN+rVV10": 2.52, "r²SCAN": 2.41, "PBEsol": 2.69, "LDA": 2.85, "HSE06": 2.53}, {"member": "n = 1 (Al31Sc16GdN48)", "r²SCAN+rVV10": 2.54, "r²SCAN": 2.43, "PBEsol": 2.71, "LDA": 2.87, "HSE06": 2.54}, {"member": "n = 2 (Al30Sc16Gd2N48)", "r²SCAN+rVV10": 2.58, "r²SCAN": 2.47, "PBEsol": 2.76, "LDA": 2.93, "HSE06": 2.59}, {"member": "n = 4 (Al28Sc16Gd4N48)", "r²SCAN+rVV10": 2.5, "r²SCAN": 2.41, "PBEsol": 2.67, "LDA": 2.8, "HSE06": 2.5}, {"member": "n = 6 (Al26Sc16Gd6N48)", "r²SCAN+rVV10": 2.62, "r²SCAN": 2.52, "PBEsol": 2.8, "LDA": 2.94, "HSE06": 2.61}, {"member": "n = 8 (Al24Sc16Gd8N48)", "r²SCAN+rVV10": 2.69, "r²SCAN": 2.6, "PBEsol": 2.9, "LDA": 3.05, "HSE06": 2.69}], "agreement": {"margin": 0.015, "all methods": {"on_each_member's_sign": {"agree": 6, "disagree": 0}, "on_each_pair's_order": {"agree": 12, "disagree": 0, "too_close_to_tell": 3}}, "r²SCAN against r²SCAN+rVV10": {"on_each_member's_sign": {"agree": 6, "disagree": 0}, "on_each_pair's_order": {"agree": 14, "disagree": 0, "too_close_to_tell": 1}, "mean_difference": -0.102, "mean_absolute_difference_as_percent_of_the_mean_size": 3.9, "mean_absolute_difference_in_changes_between_members_as_percent_of_their_mean_size": 13.2}, "PBEsol against r²SCAN+rVV10": {"on_each_member's_sign": {"agree": 6, "disagree": 0}, "on_each_pair's_order": {"agree": 15, "disagree": 0}, "mean_difference": 0.18, "mean_absolute_difference_as_percent_of_the_mean_size": 7.0, "mean_absolute_difference_in_changes_between_members_as_percent_of_their_mean_size": 18.6}, "LDA against r²SCAN+rVV10": {"on_each_member's_sign": {"agree": 6, "disagree": 0}, "on_each_pair's_order": {"agree": 14, "disagree": 0, "too_close_to_tell": 1}, "mean_difference": 0.332, "mean_absolute_difference_as_percent_of_the_mean_size": 12.9, "mean_absolute_difference_in_changes_between_members_as_percent_of_their_mean_size": 30.2}, "HSE06 against r²SCAN+rVV10": {"on_each_member's_sign": {"agree": 6, "disagree": 0}, "on_each_pair's_order": {"agree": 14, "disagree": 0, "too_close_to_tell": 1}, "mean_difference": 0.00167, "mean_absolute_difference_as_percent_of_the_mean_size": 0.2, "mean_absolute_difference_in_changes_between_members_as_percent_of_their_mean_size": 10.1}}}, {"quantity": "the wurtzite phase's d33 with its plane clamped, in pm/V", "methods_and_checks": ["DFT, for one domain at 0 K, from structures that the learned potential PET-MAD proposed. Each functional has its own relaxations. Against measurements, the constants d of stress-free cells in r²SCAN+rVV10 had errors of −22 to +28% (9 values) in AlN and its alloys."], "members": [{"member": "n = 0 (Al32Sc16N48)", "r²SCAN+rVV10": 12.06, "r²SCAN": 11.32, "PBEsol": 14.52, "LDA": 15.29, "HSE06": 12.17}, {"member": "n = 1 (Al31Sc16GdN48)", "r²SCAN+rVV10": 12.36, "r²SCAN": 11.65, "PBEsol": 14.87, "LDA": 15.55, "HSE06": 12.42}, {"member": "n = 2 (Al30Sc16Gd2N48)", "r²SCAN+rVV10": 12.98, "r²SCAN": 12.2, "PBEsol": 15.76, "LDA": 16.44, "HSE06": 13.09}, {"member": "n = 4 (Al28Sc16Gd4N48)", "r²SCAN+rVV10": 12.39, "r²SCAN": 11.85, "PBEsol": 14.9, "LDA": 15.18, "HSE06": 12.51}, {"member": "n = 6 (Al26Sc16Gd6N48)", "r²SCAN+rVV10": 13.64, "r²SCAN": 13.04, "PBEsol": 16.35, "LDA": 16.6, "HSE06": 13.72}, {"member": "n = 8 (Al24Sc16Gd8N48)", "r²SCAN+rVV10": 15.04, "r²SCAN": 14.45, "PBEsol": 18.3, "LDA": 18.61, "HSE06": 15.22}], "agreement": {"margin": 0.05, "all methods": {"on_each_member's_sign": {"agree": 6, "disagree": 0}, "on_each_pair's_order": {"agree": 13, "disagree": 2}}, "r²SCAN against r²SCAN+rVV10": {"on_each_member's_sign": {"agree": 6, "disagree": 0}, "on_each_pair's_order": {"agree": 14, "disagree": 0, "too_close_to_tell": 1}, "mean_difference": -0.66, "mean_absolute_difference_as_percent_of_the_mean_size": 5.0, "mean_absolute_difference_in_changes_between_members_as_percent_of_their_mean_size": 9.1}, "PBEsol against r²SCAN+rVV10": {"on_each_member's_sign": {"agree": 6, "disagree": 0}, "on_each_pair's_order": {"agree": 14, "disagree": 0, "too_close_to_tell": 1}, "mean_difference": 2.71, "mean_absolute_difference_as_percent_of_the_mean_size": 20.7, "mean_absolute_difference_in_changes_between_members_as_percent_of_their_mean_size": 25.9}, "LDA against r²SCAN+rVV10": {"on_each_member's_sign": {"agree": 6, "disagree": 0}, "on_each_pair's_order": {"agree": 13, "disagree": 1, "too_close_to_tell": 1}, "mean_difference": 3.2, "mean_absolute_difference_as_percent_of_the_mean_size": 24.5, "mean_absolute_difference_in_changes_between_members_as_percent_of_their_mean_size": 28.1}, "HSE06 against r²SCAN+rVV10": {"on_each_member's_sign": {"agree": 6, "disagree": 0}, "on_each_pair's_order": {"agree": 14, "disagree": 0, "too_close_to_tell": 1}, "mean_difference": 0.11, "mean_absolute_difference_as_percent_of_the_mean_size": 0.8, "mean_absolute_difference_in_changes_between_members_as_percent_of_their_mean_size": 3.7}}}, {"quantity": "the wurtzite phase's thickness coupling kt², in %", "methods_and_checks": ["DFT, for one domain at 0 K, from structures that the learned potential PET-MAD proposed. Each functional has its own relaxations. Against measurements, the coupling of stress-free cells in r²SCAN+rVV10 had errors of −4 to +94% (7 values) in AlN and its alloys."], "members": [{"member": "n = 0 (Al32Sc16N48)", "r²SCAN+rVV10": 21.0, "r²SCAN": 19.3, "PBEsol": 24.0, "LDA": 26.4, "HSE06": 21.4}, {"member": "n = 1 (Al31Sc16GdN48)", "r²SCAN+rVV10": 21.2, "r²SCAN": 19.6, "PBEsol": 24.3, "LDA": 26.5, "HSE06": 21.6}, {"member": "n = 2 (Al30Sc16Gd2N48)", "r²SCAN+rVV10": 21.8, "r²SCAN": 20.0, "PBEsol": 25.1, "LDA": 27.2, "HSE06": 22.1}, {"member": "n = 4 (Al28Sc16Gd4N48)", "r²SCAN+rVV10": 20.1, "r²SCAN": 18.8, "PBEsol": 23.1, "LDA": 24.5, "HSE06": 20.5}, {"member": "n = 6 (Al26Sc16Gd6N48)", "r²SCAN+rVV10": 21.3, "r²SCAN": 19.9, "PBEsol": 24.4, "LDA": 25.8, "HSE06": 21.6}, {"member": "n = 8 (Al24Sc16Gd8N48)", "r²SCAN+rVV10": 22.9, "r²SCAN": 21.6, "PBEsol": 26.5, "LDA": 28.1, "HSE06": 23.3}], "agreement": {"margin": 0.15, "all methods": {"on_each_member's_sign": {"agree": 6, "disagree": 0}, "on_each_pair's_order": {"agree": 11, "disagree": 2, "too_close_to_tell": 2}}, "r²SCAN against r²SCAN+rVV10": {"on_each_member's_sign": {"agree": 6, "disagree": 0}, "on_each_pair's_order": {"agree": 13, "disagree": 0, "too_close_to_tell": 2}, "mean_difference": -1.52, "mean_absolute_difference_as_percent_of_the_mean_size": 7.1, "mean_absolute_difference_in_changes_between_members_as_percent_of_their_mean_size": 23.6}, "PBEsol against r²SCAN+rVV10": {"on_each_member's_sign": {"agree": 6, "disagree": 0}, "on_each_pair's_order": {"agree": 14, "disagree": 0, "too_close_to_tell": 1}, "mean_difference": 3.18, "mean_absolute_difference_as_percent_of_the_mean_size": 14.9, "mean_absolute_difference_in_changes_between_members_as_percent_of_their_mean_size": 23.6}, "LDA against r²SCAN+rVV10": {"on_each_member's_sign": {"agree": 6, "disagree": 0}, "on_each_pair's_order": {"agree": 12, "disagree": 1, "too_close_to_tell": 2}, "mean_difference": 5.03, "mean_absolute_difference_as_percent_of_the_mean_size": 23.5, "mean_absolute_difference_in_changes_between_members_as_percent_of_their_mean_size": 47.3}, "HSE06 against r²SCAN+rVV10": {"on_each_member's_sign": {"agree": 6, "disagree": 0}, "on_each_pair's_order": {"agree": 14, "disagree": 0, "too_close_to_tell": 1}, "mean_difference": 0.367, "mean_absolute_difference_as_percent_of_the_mean_size": 1.7, "mean_absolute_difference_in_changes_between_members_as_percent_of_their_mean_size": 4.8}}}, {"quantity": "the wurtzite phase's C33, in GPa", "methods_and_checks": ["DFT, for one domain at 0 K, from structures that the learned potential PET-MAD proposed. Each functional has its own relaxations. Against measurements, the stiffness of stress-free cells in r²SCAN+rVV10 had errors of −16 to +14% (19 values) in AlN and its alloys."], "members": [{"member": "n = 0 (Al32Sc16N48)", "r²SCAN+rVV10": 209.0, "r²SCAN": 213.0, "PBEsol": 185.0, "LDA": 187.0, "HSE06": 208.0}, {"member": "n = 1 (Al31Sc16GdN48)", "r²SCAN+rVV10": 205.0, "r²SCAN": 209.0, "PBEsol": 182.0, "LDA": 185.0, "HSE06": 204.0}, {"member": "n = 2 (Al30Sc16Gd2N48)", "r²SCAN+rVV10": 199.0, "r²SCAN": 202.0, "PBEsol": 175.0, "LDA": 178.0, "HSE06": 197.0}, {"member": "n = 4 (Al28Sc16Gd4N48)", "r²SCAN+rVV10": 201.0, "r²SCAN": 203.0, "PBEsol": 179.0, "LDA": 184.0, "HSE06": 200.0}, {"member": "n = 6 (Al26Sc16Gd6N48)", "r²SCAN+rVV10": 192.0, "r²SCAN": 193.0, "PBEsol": 171.0, "LDA": 177.0, "HSE06": 190.0}, {"member": "n = 8 (Al24Sc16Gd8N48)", "r²SCAN+rVV10": 179.0, "r²SCAN": 180.0, "PBEsol": 158.0, "LDA": 164.0, "HSE06": 177.0}], "agreement": {"margin": 1.5, "all methods": {"on_each_member's_sign": {"agree": 6, "disagree": 0}, "on_each_pair's_order": {"agree": 12, "disagree": 0, "too_close_to_tell": 3}}, "r²SCAN against r²SCAN+rVV10": {"on_each_member's_sign": {"agree": 6, "disagree": 0}, "on_each_pair's_order": {"agree": 14, "disagree": 0, "too_close_to_tell": 1}, "mean_difference": 2.5, "mean_absolute_difference_as_percent_of_the_mean_size": 1.3, "mean_absolute_difference_in_changes_between_members_as_percent_of_their_mean_size": 13.1}, "PBEsol against r²SCAN+rVV10": {"on_each_member's_sign": {"agree": 6, "disagree": 0}, "on_each_pair's_order": {"agree": 15, "disagree": 0}, "mean_difference": -22.5, "mean_absolute_difference_as_percent_of_the_mean_size": 11.4, "mean_absolute_difference_in_changes_between_members_as_percent_of_their_mean_size": 13.1}, "LDA against r²SCAN+rVV10": {"on_each_member's_sign": {"agree": 6, "disagree": 0}, "on_each_pair's_order": {"agree": 13, "disagree": 0, "too_close_to_tell": 2}, "mean_difference": -18.3, "mean_absolute_difference_as_percent_of_the_mean_size": 9.3, "mean_absolute_difference_in_changes_between_members_as_percent_of_their_mean_size": 29.3}, "HSE06 against r²SCAN+rVV10": {"on_each_member's_sign": {"agree": 6, "disagree": 0}, "on_each_pair's_order": {"agree": 15, "disagree": 0}, "mean_difference": -1.5, "mean_absolute_difference_as_percent_of_the_mean_size": 0.8, "mean_absolute_difference_in_changes_between_members_as_percent_of_their_mean_size": 4.7}}}]}